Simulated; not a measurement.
{"material": "amorphous SiO₂/largely crystalline HfO₂ with an oxide layer of 75% Ce and 25% Sc", "family": "dipole layers between amorphous silica and largely crystalline hafnia", "design": {"dopant": "Ce", "codopant": "Sc", "share": 25}, "added_cations_1e14_per_cm2": {"Ce": 5.44, "Sc": 1.81}, "method": "Learned potentials made this structure. NEP89 quenched the two films, and PET-MAD relaxed them, and then, with every mass set to 25 u, melted the middle of the stack at 5000 K, held it at 3200 K for 4.5 ps, cooled it to 1400 K in 9 ps and then to 100 K, and relaxed it. r²SCAN in our DFT code at 500 eV (PAW, Γ point, dipole correction) then relaxed it for up to 12 steps, towards 0.12 eV/Å. Atoms tagged 0 stayed where the potentials put them, and those tagged 2 moved as one body. The undoped stacks' and crystalline oxides' values were calculated beforehand in our DFT code, with the same PAW files. A threshold shift is the vacuum step of a blank, which is the same stack with a layer of HfO₂, less this stack's.", "check_against_measurements": {"summary": "This method missed its check against measured shifts twice. At first, against the stack with no layer, only three of La, Al, Y, Mg and Sc had the right sign, where four were asked. The blank was brought in after that, and Ti, Ta, Sr and three lanthanides were tried, the last with Y standing in for them in the melt. Differences between layers were then 0.32 V off (root mean square), where 0.25 was allowed and predicting no change gives 0.44. Against the blank, ten of the 11 shifts were too negative, and two of the three measured as positive weren't reproduced. The most negative shift was about twice the largest reported for it, and for the four new elements with negative measured shifts, differences were no better than predicting none. So the check supports a large change's direction, and not its size. Most measured doses are unknown, and two values are inferred from abstracts. The other elements, and the gap, thickness and energy, are unchecked.", "properties": {"threshold shift": {"bar": "missed, with differences between layers 0.32 V off, where 0.25 was allowed and predicting no change gives 0.44, and two of three measured positive shifts not reproduced", "least_change_taken_as_resolved": "0.75 V"}}}, "limits": "There is no silicon channel, gate metal or fixed charge, and the layer was put at the interface by hand. The potentials have no explicit long-range electrostatics. PET-MAD's energies favour large dipoles more than r²SCAN's do, so it probably exaggerates differences between layers. The slab's free faces can set its gap. The melt's height is fixed by an assumed volume for each oxide, which the added thickness mostly repeats.", "zero_of_the_shifts": "The blank only adds HfO₂ to HfO₂, which should shift nothing, yet its vacuum step lies 0.26 ± 0.05 V from that of the stack with no layer, for an unknown cause. So the zero of these shifts is unsure by about that much, and those from the blank were mostly more negative than the measured ones.", "cells": 125, "threshold_shift_V": {"mean": -0.376, "standard_error": 0.057}, "added_thickness_angstrom": {"mean": 2.74, "standard_error": 0.024}, "slab_gap_r2SCAN_plus_HSE06_opening_eV": {"mean": 2.697, "standard_error": 0.073}, "energy_per_cation_from_crystalline_oxide_eV": {"mean": 0.434, "standard_error": 0.032}, "single_cells_shifts_V": [-0.06, 0.07, 0.39, -1.21, -0.18, 0.21, -0.72, -0.89, -0.25, -0.92, 0.16, -0.53, -0.68, -0.29, -0.47, -0.25, -0.66, -0.02, -0.06, 0.38, -1.14, 0.17, -0.22, -0.78, 0.38, 0.51, -1.41, 0.06, -1.54, -0.84, 0.43, -1.18, -0.78, 0.25, 0.03, -0.12, 0.13, -0.1, -0.64, 0.49, -0.64, -0.69, -0.09, -0.64, -1.11, -0.49, -1.29, -0.51, -0.04, 0.34, 0.34, 0.42, 0.62, -0.61, 1.25, 0.54, -0.57, -0.76, -1.02, 0.89, -1.18, -1.08, -1.03, -0.65, -0.99, -0.06, -0.2, -1.33, -1.42, 0.48, 0.72, 0.02, -1.52, -0.66, -0.57, -0.26, -0.83, -2.19, 0.02, -0.89, 0.15, -0.54, -1.06, -0.01, -0.64, -1.29, -0.82, -0.25, -0.65, 0.96, 0.33, 0.05, -0.43, -1.18, -0.94, -0.57, -0.38, -0.8, -1.72, -0.05, -0.45, -0.17, -0.72, 0.74, 0.48, -0.68, -0.86, 1.13, -0.6, -0.17, -0.61, 0.18, -0.68, -0.29, -0.12, 0.16, -0.37, -0.03, -0.21, -1.04, -1.01, -1.34, -0.75, 0.29, -0.06], "report": "Means over 125 cells, each ± its standard error. Learned potentials melted, quenched and relaxed them, and r²SCAN relaxed their middles further.\nLeft out: 3 because the gap was under 0.2 eV.\nThreshold shift from the blank: −0.38 ± 0.06 V. Single cells scatter by 0.64 V, with quartiles of −0.80, −0.43 and +0.05 V.\nThat is a dipole of −0.14 ± 0.02 D for each added cation, counted positive where the hafnia's side is positive.\nFrom the stack with no layer, the shift would be −0.11 ± 0.06 V. The check against measurements didn't settle which zero is better.\nFormal ionic charges on the same atoms, with no electronic screening, would give −2.23 ± 0.33 V from the blank.\nIn 4 of the cells, HSE06 at fixed atoms moves the shift by −0.05 ± 0.03 V. That isn't included.\nNo measured shift was compared for Ce.\nMeasured with Sc alone, in other stacks: −0.05 V for a whole film of its oxide, with fixed charge taken out (Adachi et al., ECS Transactions 11(4), 157, 2007).\nCe: effective coordination number 5.0, with Ce–O bonds of 2.22 Å. Of its oxygens, 40% also bind Si and 56% Hf. Its depths have a standard deviation of 2.0 Å.\nSc: effective coordination number 5.0, with Sc–O bonds of 2.08 Å. Of its oxygens, 37% also bind Si and 56% Hf. Its depths have a standard deviation of 2.2 Å.\nAgainst the stack with no layer, Si–O–Si bridges change by −3.2 ± 0.2 a cell, and oxygens on just one Si by +6.6 ± 0.4. Against the blank, whose HfO₂ itself opens about two bridges, they change by −1.1 ± 0.2 and +2.4 ± 0.4.\nThickness added to the stack with no layer: +2.74 ± 0.02 Å. The melt was held 2.79 Å taller, by an assumed 38.5 Å³ for each added cation with its oxygen, so this thickness mostly repeats an input.\nGap of the whole slab: 2.70 ± 0.07 eV, against 5.09 in the blank. It is r²SCAN's mean of 1.27 eV, plus the 1.43 eV that HSE06 adds in 4 of the cells.\nIn r²SCAN the highest filled state lies 93% on O, with 42% in the two unmelted outer layers. In r²SCAN the lowest empty state lies 96% on Ce, with 0% in the two unmelted outer layers. A state's shares are as our DFT code divides it among the atoms, and another division would give other shares.\nEnergy to take in a cation from CeO₂ (space group 225, relaxed in r²SCAN in VASP) and Sc₂O₃ (space group 206, relaxed in r²SCAN in VASP): +0.43 ± 0.03 eV. It includes what the fast quench leaves in the glass.\nr²SCAN's root mean square force on the melted atoms was 0.27 eV/Å before it relaxed them. The largest force left in a cell has a median of 0.11 eV/Å, and is at most 3.10.", "run_times": ["melt and quench of 2 cells with the learned potential PET-MAD, 64 runs (167 atoms): 2,553 to 7,236 s each on 4 vCPUs (AMD EPYC, Intel Xeon).", "r²SCAN relaxation in our DFT code, 128 runs (167 atoms): 514 to 8,829 s each on 16 vCPUs (AMD EPYC, Intel Xeon).", "HSE06 single point in our DFT code, 4 runs (167 atoms): 463 to 1,348 s each on 16 vCPUs (AMD EPYC, Intel Xeon)."]}